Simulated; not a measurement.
{"formula": "SrCN2", "space_group": "Pnma", "property": "lattice thermal conductivity", "of": {"temperature_K": 300}, "method": {"name": "the phonons' Boltzmann equation with three-phonon, four-phonon and isotope scattering, and wave-like tunnelling between branches, on forces from r²SCAN", "program": "The DFT code, and phono3py 4.13, with our own scripts for the force constants, the four-phonon rates and the isotopes' scattering", "known_error": "In our test of r²SCAN near 300 K on 44 crystals that are bonded in three dimensions, it lay typically 13% above single crystals' measured values and 50% above polycrystals', and one in ten was off by a factor of 2. Our first tests had four-phonon rates from the quartic constants alone. With this record's method, on r²SCAN's or r²SCAN+rVV10's forces from the DFT code, 68 crystals' conductivities near 300 K lay a median of 12% above their measured values, and missed them by a factor of 1.3 on average. Most of those have no molecular ion."}, "notes": ["The crystal is taken as perfectly ordered, and any mixing of its elements on one kind of site, as in a solid solution, would usually lower the conductivity, and greatly if their masses differ widely.", "The conductivity is a mean over directions, for the perfect lattice as it is at 0 K, whether or not that survives to this temperature.", "The force constants were fitted to the forces in 86 randomly displaced supercells, with Born charges found by perturbation theory with r²SCAN.", "The strongest bonds set the cubic forces' share, which says little of a loosely held atom.", "The carriers' medians are weighted by the heat that each mode carries, and that of the free path needn't be the product of the other two. These medians follow whichever modes still carry the heat, so more scattering can raise them.", "The carriers' speed along a direction is only its part that way, and the figures that name no direction are of the mean.", "Branches are counted from the lowest at each wavevector.", "The phonons' mesh has 585 wavevectors, and a listed mode's share of the heat is that of all its equivalent wavevectors together. The modes nearest Γ also stand for the longer waves that the mesh misses, so their shares, and those of the lowest frequencies, depend on the mesh.", "Tunnelling between branches is in the conductivity, and is left out of the shares of the heat and of the medians.", "The grains' walls are taken to scatter every phonon. The values by axis within one grain have the bulk crystal's tunnelling.", "An element's sites are numbered in the order in which the structure lists them.", "Wavevectors q are in the reciprocal axes of the conventional cell.", "The remaining notes are on the crystal's structure and ground state.", "The gap in r²SCAN is typically 20 to 30% too narrow, by our tests."], "values": {"conductivity_W_per_m_K": 6.8, "conductivity_by_axis_W_per_m_K": {"a": 5.8, "b": 10, "c": 4.6}, "isotopically_pure_conductivity_W_per_m_K": 6.8, "conductivity_in_100_nm_grains_W_per_m_K": 4.7, "conductivity_by_axis_within_one_100_nm_grain_W_per_m_K": {"a": 3.9, "b": 7.1, "c": 3.1}, "frequency_below_which_heat_is_carried_in_100_nm_grains_cm-1": {"50%": 74, "90%": 147}, "percent_of_heat_by_the_lowest_three_branches_in_100_nm_grains": 42, "lattice_thermal_diffusivity_mm2_per_s": 3.9, "isochoric_heat_capacity_MJ_per_m3_K": 1.74, "heat_carriers": {"median_free_path_nm": 27, "median_speed_km_per_s": 2.3, "median_lifetime_ps": 12, "percent_of_heat_capacity_that_carries_half_the_heat": 3.1}, "heat_carriers_along_the_best_direction": {"median_speed_km_per_s": 2.1, "median_lifetime_ps": 12, "percent_of_heat_capacity_that_carries_half_the_heat": 2.3}, "heat_carriers_along_the_worst_direction": {"median_speed_km_per_s": 1.5, "median_lifetime_ps": 13, "percent_of_heat_capacity_that_carries_half_the_heat": 1.2}, "frequency_below_which_heat_is_carried_cm-1": {"50%": 60, "90%": 131}, "percent_of_heat_by_frequency_cm-1": {"0 to 20": 9, "20 to 40": 20, "40 to 60": 22, "60 to 80": 16, "80 to 100": 12, "100 to 120": 9, "120 to 140": 4, "140 to 160": 4, "over 160": 5}, "percent_of_heat_by_branch": {"1": 17, "2": 19, "3": 18, "4": 9, "5": 7, "6": 4, "7 to 48": 25}, "modes_that_carry_the_most_heat": [{"branch": 3, "at": "q = (0, 1/13, 0)", "equivalent_wavevectors": 2, "frequency_cm-1": 33, "speed_km_per_s": 5.0, "lifetime_ps": 57, "percent_of_heat": 2.3}, {"branch": 3, "at": "q = (1/5, 1/13, 0)", "equivalent_wavevectors": 4, "frequency_cm-1": 40, "speed_km_per_s": 4.4, "lifetime_ps": 41, "percent_of_heat": 2.0}, {"branch": 3, "at": "q = (0, 0, 1/9)", "equivalent_wavevectors": 2, "frequency_cm-1": 34, "speed_km_per_s": 4.8, "lifetime_ps": 42, "percent_of_heat": 1.6}, {"branch": 2, "at": "q = (1/5, 0, 0)", "equivalent_wavevectors": 2, "frequency_cm-1": 14, "speed_km_per_s": 2.5, "lifetime_ps": 170, "percent_of_heat": 1.3}, {"branch": 3, "at": "q = (1/5, 0, 0)", "equivalent_wavevectors": 2, "frequency_cm-1": 27, "speed_km_per_s": 5.0, "lifetime_ps": 42, "percent_of_heat": 1.3}, {"branch": 2, "at": "q = (1/5, 1/13, 1/9)", "equivalent_wavevectors": 8, "frequency_cm-1": 30, "speed_km_per_s": 2.8, "lifetime_ps": 34, "percent_of_heat": 1.3}, {"branch": 3, "at": "q = (0, 1/13, 1/9)", "equivalent_wavevectors": 4, "frequency_cm-1": 44, "speed_km_per_s": 4.3, "lifetime_ps": 25, "percent_of_heat": 1.2}, {"branch": 1, "at": "q = (1/5, 1/13, 0)", "equivalent_wavevectors": 4, "frequency_cm-1": 19, "speed_km_per_s": 2.3, "lifetime_ps": 91, "percent_of_heat": 1.2}], "heat_capacity_weighted_anharmonic_linewidth_percent_of_frequency": 1.5, "cubic_forces_at_classical_thermal_displacements_percent_of_harmonic": 16, "four_phonon_percent_of_heat_carrying_phonons_scattering": 9, "tunnelling_percent_of_conductivity": 3}, "structure": {"cell": {"a": 12.448, "b": 3.966, "c": 5.401}, "sites": [["Sr", "4c", 0.1308, 0.25, 0.1131], ["C", "4c", 0.377, 0.25, 0.1143], ["N", "4c", 0.3274, 0.25, 0.9168], ["N", "4c", 0.4234, 0.25, 0.3151]], "relaxed_in": "r²SCAN", "starting_structure": "a calculated one from the Materials Project"}, "ground_state": {"method": "r²SCAN", "program": "dft", "energy_above_hull_meV_per_atom": 0, "magnetic_order": "none"}, "notes_on_the_results": {"notes": ["The isotopes' scattering is by Tamura's formula, with each atom's density of modes from our own sum over 20,833 wavevectors, in place of phono3py's widths.", "The four-phonon rates are our own sum of the golden rule. Beside the quartic constants, their amplitude has the cubic ones in second order, which cancel much of the quartic term where stiff bonds swing.", "Resonances, which the three-phonon rates already count, are subtracted from the four-phonon ones, and a rate that then falls below zero is set to zero.", "The conductivity would be 10% higher without four-phonon scattering, and 2% lower in the relaxation-time approximation.", "Our own correction for the longest sound waves, which phono3py's mesh samples poorly, gives 9% of the conductivity.", "Tunnelling isn't calculated again for the mean values without four-phonon scattering, with one isotope of each element and in grains, but is held at 0.18 W/(m K).", "By the fitted force constants, the lowest optical mode at Γ is 51 cm⁻¹, moving the atoms mostly along b, with 72% of its kinetic energy on Sr and 19% on N (11% on N2); and the lowest mode of the waves that double the cell, at q = (1/2, 0, 0), is 31 cm⁻¹, moving the atoms mostly along b, with 70% of its kinetic energy on Sr and 21% on N (11% on N2 and 11% on N1). Under 40 cm⁻¹ the fit can be off by tens of cm⁻¹, and can hide a weak instability.", "A separate calculation of its harmonic spectrum, by frozen waves, found no imaginary mode at its own wavevectors."]}, "run_times": {"this_property": ["Drawing of randomly displaced supercells: 2 s on 4 vCPUs (AMD EPYC).", "r²SCAN single point, 60 runs: from 7 s (64 atoms, 4 k-points) to 21 s (80 atoms, 2×2×2 k-mesh) on 16 vCPUs (AMD EPYC), summing to 11 min.", "r²SCAN single point, 30 runs: from 12 s (48 atoms, 4 k-points) to 19 s (64 atoms, 3 k-points) on 4 vCPUs (AMD EPYC), summing to 7.6 min.", "r²SCAN DFPT permittivity and Born charges with their ground state (16 atoms, 40 k-points, further k-points of its own for the field's response): 11 s on 16 vCPUs (AMD EPYC).", "phono3py and our own script, phonon Boltzmann transport with three-phonon scattering and randomly sampled four-phonon processes, after a fit of force constants to given forces (16 atoms, 585 three-phonon q-points): 23 min on 16 vCPUs (AMD EPYC).", "Together these used 9.7 vCPU-hours."]}}